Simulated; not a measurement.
{"material": "amorphous SiO₂/largely crystalline HfO₂ with an oxide layer of 75% Ba and 25% Lu", "family": "dipole layers between amorphous silica and largely crystalline hafnia", "design": {"dopant": "Ba", "codopant": "Lu", "share": 25}, "added_cations_1e14_per_cm2": {"Ba": 5.44, "Lu": 1.81}, "method": "Learned potentials made this structure. NEP89 quenched the two films, and PET-MAD relaxed them, and then, with every mass set to 25 u, melted the middle of the stack at 5000 K, held it at 3200 K for 4.5 ps, cooled it to 1400 K in 9 ps and then to 100 K, and relaxed it. r²SCAN at 500 eV (PAW, Γ point, dipole correction) then relaxed it for up to 12 steps, towards 0.12 eV/Å. Atoms tagged 0 stayed where the potentials put them, and those tagged 2 moved as one body. The undoped stacks' and crystalline oxides' values were calculated beforehand in the DFT code, with the same PAW files. A threshold shift is the vacuum step of a blank, which is the same stack with a layer of HfO₂, less this stack's.", "check_against_measurements": "This method missed its check: for six elements, differences between mean shifts were 0.32 V off, where 0.25 was allowed and predicting no change gives 0.44. That supports a large change's direction, and not its size. The other quantities are unchecked. No measured shift was compared for Ba. No measured shift was compared for Lu.", "limits": "There is no silicon channel, gate metal or fixed charge, and the layer was put at the interface by hand. The potentials have no explicit long-range electrostatics. PET-MAD's energies favour large dipoles more than r²SCAN's do, so it probably exaggerates differences between layers. The slab's free faces can set its gap. The melt's height is fixed by an assumed volume for each oxide, which the added thickness mostly repeats.", "note": "This is one small glass. Its step scatters from glass to glass by 0.6 to 1.2 V, depending on the layer, so only the mean of many is a prediction. A state's shares are as the DFT code divides it among the atoms, and another division would give other shares.", "zero_of_the_shifts": "The blank only adds HfO₂ to HfO₂, which should shift nothing, yet its vacuum step lies 0.26 ± 0.05 V from that of the stack with no layer, for an unknown cause. So the zero of these shifts is unsure by about that much, and those from the blank were mostly more negative than the measured ones.", "threshold_shift_of_all_cells_V": {"mean": -1.091, "standard_error": 0.083, "cells": 128, "mean_from_the_stack_with_no_layer": -0.827}, "r2SCAN": {"vacuum_step_hafnia_less_silica_eV": 0.222, "slab_gap_eV": 3.687, "highest_filled_state_shares": {"O": 0.95, "Si": 0.0, "Hf": 0.04, "Ba": 0.0, "Lu": 0.0}, "lowest_empty_state_shares": {"O": 0.68, "Si": 0.29, "Hf": 0.01, "Ba": 0.03, "Lu": 0.0}, "threshold_shift_V": -2.083, "largest_force_left_eV_per_angstrom": 0.078, "dopants": {"Ba": {"effective_coordination_number": 6.09, "oxygen_bond_angstrom": 2.757, "share_of_its_oxygens_on_Si": 0.41, "share_of_its_oxygens_on_Hf": 0.7}, "Lu": {"effective_coordination_number": 4.88, "oxygen_bond_angstrom": 2.202, "share_of_its_oxygens_on_Si": 0.0, "share_of_its_oxygens_on_Hf": 1.0}}, "Si_O_Si_bridges": 44, "oxygens_on_one_Si": 8, "O_O_bonds": 0}, "structure_from_the_learned_potentials": {"cell_angstrom": [10.5, 10.5, 29.0], "elements": "O O O O Si O Si O O O O O Si O O Si Si Si O Si Si O O O Si O Si O O Si O O O Si O O O O O Si Si O O Si O O O O O Si Si O O O O O O Si Si O Si O O O Si Si O O Si O O Si O Hf Hf O O O O O O O O O O O O Hf O O Hf Hf O O O Hf Hf O O Hf O Hf Hf O Hf Hf Hf Hf O O Hf O Hf O O O O O O O O O O Hf O O O O Hf Hf Hf Hf O O O O Hf O Hf O O Hf O O O Ba Ba O Lu Ba Ba O O O O O O Lu O Ba Ba", "tags": "01001111001000010100011011110001001000001110110010001011111100011010110121211222221112211222122211121112112111222212111121112122211212222221211111111111111111111", "positions_angstrom": [[7.958, 3.794, 7.428], [6.346, 8.745, 9.839], [5.118, 6.359, 5.128], [9.864, 5.05, 5.877], [1.143, 9.181, 9.472], [1.015, 3.23, 9.784], [3.383, 5.548, 9.911], [6.061, 0.102, 11.88], [9.252, 0.925, 7.579], [0.346, 1.408, 5.446], [4.668, 5.156, 10.853], [6.62, 9.999, 7.442], [1.799, 3.466, 8.39], [5.679, 4.941, 7.216], [5.818, 0.955, 5.269], [10.052, 9.78, 14.021], [1.825, 1.175, 6.124], [5.973, 9.024, 11.45], [1.164, 7.209, 6.335], [4.845, 2.131, 5.819], [5.746, 4.946, 5.584], [6.392, 3.631, 9.478], [5.488, 2.763, 11.73], [1.703, 10.051, 6.129], [0.981, 4.252, 11.08], [4.366, 8.779, 11.372], [8.589, 5.733, 11.552], [7.195, 4.836, 11.615], [5.318, 7.782, 7.457], [0.31, 5.913, 6.909], [3.46, 8.271, 5.783], [1.962, 5.558, 10.739], [8.858, 8.914, 8.608], [5.643, 9.071, 8.391], [2.286, 9.508, 10.55], [2.117, 8.838, 8.208], [7.311, 4.863, 5.119], [4.976, 3.59, 5.067], [1.847, 2.175, 7.412], [2.095, 8.552, 6.609], [9.41, 7.498, 9.192], [6.602, 8.009, 12.498], [8.484, 0.531, 10.209], [9.296, 1.217, 5.95], [9.934, 4.812, 11.266], [3.239, 4.234, 8.897], [4.357, 10.012, 8.709], [9.771, 6.56, 7.934], [8.486, 6.757, 10.286], [6.4, 3.652, 7.9], [5.002, 7.804, 5.857], [8.697, 2.614, 5.374], [0.3, 7.901, 9.946], [8.28, 0.032, 5.4], [0.31, 0.002, 9.258], [7.878, 1.808, 12.444], [3.571, 7.164, 9.53], [9.225, 10.491, 8.879], [6.255, 1.57, 12.586], [8.66, 6.224, 13.078], [6.719, 10.214, 5.804], [3.318, 1.574, 5.546], [5.481, 2.404, 7.33], [10.399, 1.686, 11.818], [9.052, 0.875, 11.722], [8.514, 4.124, 5.931], [1.572, 3.71, 12.457], [6.064, 8.851, 5.18], [5.915, 4.106, 10.924], [0.49, 0.576, 14.428], [1.253, 4.799, 7.641], [3.635, 8.805, 9.916], [6.339, 2.391, 22.109], [10.391, 0.648, 16.533], [7.804, 2.389, 23.502], [9.206, 10.008, 12.624], [6.781, 8.036, 15.49], [1.086, 5.892, 22.112], [1.086, 9.396, 22.109], [1.089, 2.395, 22.118], [9.062, 9.405, 21.911], [3.85, 7.645, 23.868], [6.412, 3.017, 17.352], [3.964, 9.933, 15.539], [4.694, 9.336, 17.893], [6.656, 4.137, 23.931], [3.813, 9.406, 21.912], [3.119, 0.307, 17.114], [2.712, 7.075, 16.304], [3.848, 4.143, 23.878], [5.226, 7.64, 22.402], [7.808, 5.888, 23.5], [5.416, 4.118, 20.11], [1.411, 7.644, 23.921], [9.064, 2.392, 21.919], [5.22, 0.642, 22.401], [6.767, 6.711, 14.085], [7.806, 7.262, 19.302], [4.371, 1.72, 17.798], [10.47, 0.645, 22.404], [5.225, 0.569, 20.241], [6.067, 6.0, 19.46], [4.11, 9.359, 19.788], [6.661, 7.64, 23.927], [0.94, 3.627, 16.998], [5.718, 2.296, 19.214], [7.808, 9.393, 23.498], [9.464, 2.21, 19.818], [10.267, 0.426, 20.294], [10.153, 4.147, 20.237], [2.558, 5.892, 23.498], [6.336, 9.391, 22.112], [2.557, 2.393, 23.506], [9.096, 4.144, 23.875], [5.295, 7.71, 20.3], [1.404, 0.642, 23.93], [7.663, 1.606, 19.314], [1.796, 1.788, 16.388], [2.562, 7.97, 19.475], [7.723, 4.871, 18.831], [9.095, 0.641, 23.876], [10.142, 7.901, 20.283], [2.499, 10.487, 19.183], [9.492, 5.945, 19.444], [6.653, 0.642, 23.927], [0.326, 8.378, 14.035], [3.846, 0.645, 23.874], [1.408, 4.146, 23.933], [10.473, 7.644, 22.399], [8.078, 3.976, 16.926], [0.882, 9.216, 19.082], [10.472, 4.141, 22.407], [7.551, 5.17, 15.453], [9.063, 5.894, 21.915], [9.1, 7.646, 23.868], [3.816, 5.889, 21.915], [2.557, 9.396, 23.496], [3.813, 2.397, 21.92], [5.22, 4.138, 22.406], [9.498, 9.71, 18.112], [6.337, 5.888, 22.116], [2.537, 6.457, 18.112], [1.072, 4.532, 15.289], [4.8, 6.262, 17.943], [4.878, 6.293, 14.484], [9.701, 3.45, 13.733], [4.466, 3.93, 15.986], [2.431, 4.47, 17.942], [4.672, 7.956, 16.179], [6.626, 0.329, 15.972], [2.275, 1.175, 12.648], [10.464, 2.06, 18.123], [9.083, 9.911, 15.375], [9.101, 2.414, 16.05], [0.536, 6.919, 18.263], [1.278, 9.72, 17.092], [5.716, 1.702, 14.071], [8.382, 9.248, 19.879], [9.844, 4.823, 17.576], [2.129, 6.443, 13.748], [9.612, 7.409, 16.144]]}, "structure_after_r2SCAN": {"cell_angstrom": [10.5, 10.5, 29.0], "elements": "O O O O Si O Si O O O O O Si O O Si Si Si O Si Si O O O Si O Si O O Si O O O Si O O O O O Si Si O O Si O O O O O Si Si O O O O O O Si Si O Si O O O Si Si O O Si O O Si O Hf Hf O O O O O O O O O O O O Hf O O Hf Hf O O O Hf Hf O O Hf O Hf Hf O Hf Hf Hf Hf O O Hf O Hf O O O O O O O O O O Hf O O O O Hf Hf Hf Hf O O O O Hf O Hf O O Hf O O O Ba Ba O Lu Ba Ba O O O O O O Lu O Ba Ba", "tags": "01001111001000010100011011110001001000001110110010001011111100011010110121211222221112211222122211121112112111222212111121112122211212222221211111111111111111111", "positions_angstrom": [[7.958, 3.794, 7.428], [6.353, 8.744, 9.821], [5.118, 6.359, 5.128], [9.864, 5.05, 5.877], [1.148, 9.175, 9.481], [1.012, 3.183, 9.751], [3.374, 5.533, 9.881], [6.066, 0.07, 11.873], [9.252, 0.925, 7.579], [0.346, 1.408, 5.446], [4.637, 5.119, 10.842], [6.62, 9.999, 7.442], [1.799, 3.466, 8.39], [5.679, 4.941, 7.216], [5.818, 0.955, 5.269], [10.091, 9.614, 13.839], [1.825, 1.175, 6.124], [6.0, 8.991, 11.446], [1.164, 7.209, 6.335], [4.845, 2.131, 5.819], [5.746, 4.946, 5.584], [6.391, 3.638, 9.472], [5.509, 2.737, 11.711], [1.703, 10.051, 6.129], [0.962, 4.236, 11.012], [4.392, 8.744, 11.366], [8.601, 5.695, 11.479], [7.175, 4.846, 11.605], [5.318, 7.782, 7.457], [0.31, 5.913, 6.909], [3.46, 8.271, 5.783], [1.925, 5.547, 10.638], [8.858, 8.914, 8.608], [5.643, 9.071, 8.391], [2.298, 9.487, 10.551], [2.117, 8.838, 8.208], [7.311, 4.863, 5.119], [4.976, 3.59, 5.067], [1.847, 2.175, 7.412], [2.095, 8.552, 6.609], [9.407, 7.499, 9.189], [6.661, 7.955, 12.437], [8.47, 0.578, 10.165], [9.296, 1.217, 5.95], [9.902, 4.749, 11.12], [3.25, 4.214, 8.866], [4.357, 10.012, 8.709], [9.771, 6.56, 7.934], [8.46, 6.738, 10.239], [6.4, 3.652, 7.9], [5.002, 7.804, 5.857], [8.697, 2.614, 5.374], [0.296, 7.898, 9.941], [8.28, 0.032, 5.4], [0.313, -0.007, 9.255], [7.891, 1.752, 12.446], [3.574, 7.15, 9.515], [9.228, 10.49, 8.878], [6.269, 1.537, 12.575], [8.761, 6.164, 12.994], [6.719, 10.214, 5.804], [3.318, 1.574, 5.546], [5.481, 2.404, 7.33], [10.401, 1.692, 11.782], [9.07, 0.861, 11.682], [8.514, 4.124, 5.931], [1.58, 3.734, 12.38], [6.064, 8.851, 5.18], [5.903, 4.093, 10.922], [0.562, 0.377, 14.257], [1.253, 4.799, 7.641], [3.649, 8.788, 9.927], [6.519, 2.198, 21.862], [10.481, 0.472, 16.336], [7.984, 2.196, 23.254], [9.247, 9.927, 12.455], [6.898, 7.86, 15.398], [1.266, 5.698, 21.865], [1.266, 9.203, 21.861], [1.269, 2.201, 21.871], [9.242, 9.211, 21.664], [4.03, 7.452, 23.62], [6.522, 2.856, 17.184], [4.058, 9.771, 15.336], [4.89, 9.21, 17.672], [6.836, 3.944, 23.684], [3.993, 9.212, 21.665], [3.227, 0.164, 16.904], [2.845, 6.904, 16.14], [4.028, 3.95, 23.631], [5.406, 7.446, 22.155], [7.989, 5.695, 23.253], [5.564, 3.948, 19.891], [1.591, 7.451, 23.673], [9.244, 2.199, 21.672], [5.4, 0.448, 22.154], [6.859, 6.567, 13.981], [7.98, 7.06, 19.015], [4.486, 1.559, 17.603], [10.65, 0.451, 22.156], [5.417, 0.362, 20.003], [6.225, 5.822, 19.251], [4.271, 9.182, 19.555], [6.842, 7.446, 23.68], [1.099, 3.454, 16.829], [5.837, 2.123, 19.027], [7.989, 9.2, 23.25], [9.614, 2.013, 19.592], [10.442, 0.232, 20.041], [10.344, 3.937, 19.99], [2.738, 5.698, 23.25], [6.516, 9.198, 21.865], [2.737, 2.2, 23.259], [9.276, 3.95, 23.627], [5.487, 7.544, 20.055], [1.585, 0.448, 23.683], [7.803, 1.45, 19.078], [1.926, 1.625, 16.139], [2.718, 7.803, 19.264], [7.893, 4.651, 18.678], [9.276, 0.448, 23.629], [10.292, 7.709, 20.048], [2.655, 10.307, 18.964], [9.66, 5.735, 19.241], [6.833, 0.448, 23.679], [0.339, 8.206, 13.838], [4.027, 0.451, 23.627], [1.588, 3.952, 23.685], [10.654, 7.451, 22.152], [8.188, 3.799, 16.763], [1.031, 9.045, 18.88], [10.652, 3.948, 22.159], [7.643, 4.992, 15.288], [9.243, 5.701, 21.668], [9.281, 7.452, 23.621], [3.996, 5.696, 21.668], [2.738, 9.203, 23.249], [3.994, 2.203, 21.673], [5.401, 3.945, 22.159], [9.601, 9.519, 17.886], [6.517, 5.694, 21.868], [2.683, 6.267, 17.936], [1.221, 4.345, 15.12], [4.949, 6.084, 17.742], [4.981, 6.142, 14.313], [9.713, 3.46, 13.659], [4.604, 3.802, 15.818], [2.59, 4.28, 17.758], [4.785, 7.816, 16.017], [6.729, 0.229, 15.901], [2.322, 1.21, 12.706], [10.603, 1.882, 17.888], [9.135, 9.764, 15.188], [9.142, 2.219, 15.868], [0.696, 6.717, 18.049], [1.394, 9.57, 16.894], [5.706, 1.69, 14.048], [8.5, 9.036, 19.661], [9.975, 4.641, 17.349], [2.221, 6.323, 13.667], [9.658, 7.298, 16.042]]}, "run_times": ["melt and quench of 2 cells with the learned potential PET-MAD, 64 runs (161 atoms): 1,954 to 5,116 s each on 4 vCPUs (AMD EPYC, Intel Xeon).", "r²SCAN relaxation, 128 runs (161 atoms): 110 to 1,022 s each on 16 vCPUs (AMD EPYC, Intel Xeon).", "HSE06 single point, 4 runs (161 atoms): 421 to 685 s each on 16 vCPUs (AMD EPYC, Intel Xeon)."]}